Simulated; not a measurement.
{"formula": "AcMo(PO4)2", "space_group": "P-3", "property": "orbital make-up of the electronic states", "method": {"name": "r²SCAN+U (U = 2.7 eV on Mo), with Löwdin's projections of the states", "program": "our DFT code", "known_error": "In our tests on eleven compounds of Cr to Ni, VASP's U, which acts on other orbitals than our DFT code's, gave the d states 1 to 9 points more of the valence edge, in one made the lowest empty state another band's, and moved the d states' centre up by up to 0.4 eV and the anion's p down by up to 0.6 in the five where those were compared, while another choice of orbitals often changes a share by 10 to 60% of itself."}, "notes": ["Our DFT code projects the states on free atoms' orbitals, made orthogonal by Löwdin's method, and our own script averages over energy, so counts and shares are approximate.", "A shell's centre is the mean energy of the middle 80% of its filled states, over all its element's atoms, and its marks are the means around their 10% and 90% points. Its count includes its share of the bonds, so a formally empty shell has one too.", "What a shell has below the lowest energy that is counted, as in the 2s bands of N, O and F, is left out, so its count can be short.", "Energies are from the valence-band top, and states are counted down to −12 eV. A shell may have gaps between its marks, so its centre is a mean and needn't be a level. Weight in a distant band can pull a mark far out, and the centre too.", "The U lowers the filled states of the shell that it acts on and raises the empty ones, so these figures depend on its size.", "The shares of the highest filled and the lowest empty state are means over any states that are degenerate with them. Those within 0.3 eV can differ, since a flatter band nearby can outweigh that state.", "The rest of the states lies in shells that aren't named, such as most elements' outer s, or in no orbital, as between the atoms. Most metals' empty p shells aren't projected on, so their neighbours' counts and shares take in part of that weight.", "The d shell of Ac is wide enough to take in part of the neighbours' states, so its weight in the filled states can be too high.", "The f shell of Ac is empty in the free atom, so its count is mixed in from other states, and its weight in the filled states depends much on the projection.", "The values leave out spin–orbit coupling.", "The remaining notes are on the crystal's structure and ground state.", "The gap in r²SCAN+U may be too narrow, but a U on Mo or W can also open a gap in a crystal that is really a metal.", "r²SCAN+U can choose the wrong magnetic order, or give one to a crystal that really has none."], "caution": "The crystal's structure or ground state is in some doubt; see the notes after the results.", "values": {"filled_shells": {"Ac 6d": {"electrons_per_atom": 1.0, "centre_eV": -4.22, "lower_mark_eV": -6.9, "upper_mark_eV": -1.9}, "Ac 5f": {"electrons_per_atom": 0.4, "centre_eV": -3.78, "lower_mark_eV": -7.0, "upper_mark_eV": -1.8}, "Mo 4d": {"electrons_per_atom": 4.0, "centre_eV": -2.56, "lower_mark_eV": -7.2, "upper_mark_eV": -0.2}, "P 3p": {"electrons_per_atom": 1.0, "centre_eV": -6.28, "lower_mark_eV": -7.3, "upper_mark_eV": -3.8}, "O 2p": {"electrons_per_atom": 4.9, "centre_eV": -3.98, "lower_mark_eV": -7.4, "upper_mark_eV": -1.9}}, "shares_within_0.3_eV_of_the_valence_band_top_percent": {"Mo 4d": 58, "O 2p": 37, "Ac 6d": 1, "P 3p": 1, "the rest": 3}, "shares_within_0.3_eV_of_the_conduction_band_bottom_percent": {"Mo 4d": 84, "O 2p": 5, "Ac 6d": 3, "P 3p": 2, "Ac 5f": 1, "the rest": 5}, "shares_of_the_highest_filled_state_percent": {"Mo 4d": 55, "O 2p": 41, "the rest": 3}, "shares_of_the_lowest_empty_state_percent": {"Mo 4d": 82, "Ac 6d": 8, "O 2p": 3, "P 3p": 2, "the rest": 4}, "other_spins_edge_below_the_valence_band_top_eV": 1.6, "other_spins_edge_above_the_conduction_band_bottom_eV": 0.32, "top_and_bottom_have_opposite_spins": true}, "structure": {"cell": {"a": 4.98, "c": 7.383}, "sites": [["Ac", "1a", 0, 0, 0], ["Mo", "1b", 0, 0, 0.5], ["P", "2d", "1/3", "2/3", 0.2457], ["O", "2d", "1/3", "2/3", 0.0375], ["O", "6g", 0.0786, 0.3443, 0.3073]], "relaxed_in": "r²SCAN+U (U = 2.7 eV on Mo)", "starting_structure": "a calculated one from the Alexandria database"}, "ground_state": {"method": "r²SCAN+U", "program": "our DFT code", "energy_above_hull_meV_per_atom": 17, "magnetic_order": "ferromagnetic", "kind_of_order_is_decided_in_this_method": false}, "notes_on_the_results": {"notes": ["The remaining notes are on the crystal's structure and ground state.", "The magnetic order is undecided, since the lowest states are too close to rank with confidence.", "The gap depends on the order: in r²SCAN+U and on the same k-points, another state, with opposed spins and no net moment, has a gap that is 0.07 eV wider."]}, "run_times": {"this_property": ["Our DFT code, r²SCAN+U single point with density of states (12 atoms, 144 k-points, 1,352-point k-mesh for the density of states, spin-polarised): 44 s on 16 vCPUs (Intel Xeon)."]}}